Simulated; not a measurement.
{"formula": "TbCu2Si2", "space_group": "I4/mmm", "property": "electric field gradients and quadrupole couplings", "method": {"name": "r²SCAN", "program": "our DFT code", "known_error": "In our tests on 74 crystals, 83 quadrupole couplings of various elements lay typically 10% from the measured ones, and within 25% four times in five, though small ones can be far off."}, "notes": ["The gradients are for atoms at rest. Vzz is the tensor's principal value of largest size. A coupling is the size of eQVzz/h, for the isotope's tabulated quadrupole moment Q (Stone, IAEA, INDC(NDS)-0833, 2021).", "In our tests on five metals of lanthanides with 4f in the core, each relaxed in both codes, our DFT code's and VASP's gradients at atoms other than the lanthanide and Pt differed by up to a quarter, and small ones and their asymmetries by more.", "Any hyperfine field from the 4f moments of Tb is left out.", "The remaining notes are on the crystal's structure and ground state.", "Tb is calculated as trivalent, with its 4f electrons held in the core, so their moment and levels are left out. Its PAW file is pslibrary's, regenerated with an added f projector that was set by agreement with VASP."], "caution": "Some of these results are doubtful; see the notes after them.", "structure": {"cell": {"a": 3.969, "c": 9.897}, "sites": [["Tb", "2a", 0, 0, 0], ["Cu", "4d", 0, 0.5, 0.25], ["Si", "4e", 0, 0, 0.3812]], "relaxed_in": "r²SCAN", "starting_structure": "a calculated one from the Materials Project"}, "values": {"sites": {"Tb": {"Vzz_1e21_V_per_m2": null}, "Cu": {"Vzz_1e21_V_per_m2": -1.38, "asymmetry": 0.0, "Vzz_axis": "along c", "isotope": "63Cu", "quadrupole_coupling_size_MHz": 7.34, "highest_NQR_line_MHz": 3.67}, "Si": {"Vzz_1e21_V_per_m2": 1.23, "asymmetry": 0.0}}}, "ground_state": {"method": "r²SCAN", "program": "our DFT code", "energy_above_hull_meV_per_atom": 0, "magnetic_order_without_4f_moments": "none"}, "notes_on_the_results": {"notes": ["In 10²¹ V/m², Vzz comes out as +2.77 (asymmetry 0.00) at Tb. That isn't given as a value, since the 4f electrons are frozen as a round shell, which leaves out their own gradient.", "By Löwdin's projections, Cu's d orbitals hold 9.69 electrons, and dxy + dx²−y² − (dxz + dyz)/2 − dz² is +0.02, with z along the axis of Vzz. These counts move charge from anions to cations, so they compare only between sites with like neighbours, and to about 0.03 electron. A positive imbalance makes Vzz more positive, but uneven p orbitals, which aren't counted, often outweigh it.", "At Si, a coarser mesh of k-points may change the gradient by up to a quarter, or by 0.04 × 10²¹ V/m² where it is small."]}, "run_times": {"this_property": ["Our DFT code, r²SCAN single point with electric field gradients, 2 runs (5 atoms): 18 s (3,087 k-points) and 34 s (5,400 k-points) on 4 vCPUs (AMD EPYC).", "Our DFT code, r²SCAN single point (5 atoms, 1,125 k-points): 12 s on 4 vCPUs (AMD EPYC).", "Together these used 4.3 vCPU-minutes."]}}